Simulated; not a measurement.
{"formula": "Ca2Ir3PdSi4", "space_group": "P-4m2", "property": "plasma frequency and Fermi velocity", "method": {"name": "r²SCAN", "program": "The DFT code and BoltzTraP2 26.3.1", "known_error": "In our tests on 28 metals, its plasma frequencies missed the measured ones by 13% in the median and were mostly too high, most of all in the magnets Fe and FeSn, at 1.7 and 2.6 times the measured."}, "notes": ["BoltzTraP2 interpolated the bands from 312 irreducible k-points. The sums over the Fermi surface are at 300 K, without spin–orbit coupling. The plasma frequency is Drude's, unscreened. All electrons are taken to have one mean free path λ, which isn't calculated. Correlations that make electrons heavier are left out."], "structure": {"cell": {"a": 4.117, "c": 9.951}, "sites": [["Ca", "2g", 0, 0.5, 0.2552], ["Ir", "1a", 0, 0, 0], ["Ir", "2g", 0, 0.5, 0.6281], ["Pd", "1b", 0.5, 0.5, 0], ["Si", "1c", 0.5, 0.5, 0.5], ["Si", "1d", 0, 0, 0.5], ["Si", "2g", 0, 0.5, 0.8683]], "relaxed_in": "r²SCAN", "starting_structure": "a calculated one from the Alexandria database"}, "values": {"plasma_frequency_eV": 3.99, "rms_fermi_velocity_1e5_m_per_s": 4.19, "resistivity_times_mean_free_path_1e-16_ohm_m2": 14.2, "lowest_plasma_frequency_eV": 2.44, "highest_plasma_frequency_eV": 4.57, "resistivity_times_mean_free_path_along_best_axis_1e-16_ohm_m2": 11.3, "resistivity_times_mean_free_path_along_worst_axis_1e-16_ohm_m2": 29.3}, "ground_state": {"method": "r²SCAN", "program": "dft", "energy_above_hull_meV_per_atom": 63, "magnetic_order": "none"}, "notes_on_the_results": {"notes": ["The plasma frequency is 4.57 eV in the ab plane and 2.44 along c, with a root mean square of 3.99. On their own k-mesh, these sums have 0.58 states per eV and atom at the Fermi level.", "The resistivity times λ is 11.3 × 10⁻¹⁶ Ω m² in the ab plane and 29.3 along c, with a harmonic mean of 14.2."]}, "run_times": {"this_property": ["r²SCAN single point with band energies (10 atoms, 256 k-points, bands at 56 k-points): 22 s on 4 vCPUs (AMD EPYC).", "r²SCAN single point with band energies, 4 runs (10 atoms, 256 k-points): from 12 s (bands at 312 k-points) to 23 s (bands at 320 k-points) on 16 vCPUs (AMD EPYC), summing to 70 s.", "BoltzTraP2, band interpolation and Boltzmann transport, 3 runs (10 atoms, 8 bands): from 7 s (56 irreducible k-points) to 11 s (312 irreducible k-points) on 4 vCPUs (Intel Xeon), summing to 26 s.", "Together these used 22 vCPU-minutes."]}}